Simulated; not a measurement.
{"formula": "CuCr2Te4", "space_group": "Fd-3m", "property": "magnetic ground state among collinear orders", "method": {"name": "r²SCAN+rVV10", "program": "dft", "known_error": "On metals of V to Ni other than oxides and halides in our tests, it told rightly whether a magnet has a net moment or is an antiferromagnet in 82 of 96, made strong magnets' net moments 14% too large on average, and gave moments to 13 of 22 that have no magnetic order. Its competing phases and elements may have used one too. Put on one zero, their energies agreed within 0.13 meV per atom in nine of ten, but about one magnetic run in fifty ended in another state."}, "notes": ["The moments are spins alone, and a site's is that within a sphere whose radius is about 0.4 of its atom's shortest bond.", "The values with spin–orbit coupling rest on a further run, with no atom moved and the spins started along c. All the others leave it out.", "The polarisation is averaged over about 0.1 eV.", "Moments that are too large can reverse the polarisation's sign, as they do in iron.", "In our tests, without rVV10, r²SCAN made most magnetic metals' net moments too large, a few by over half. A weak moment can be several times too large, and even a large one may not be real."], "caution": "Some of these results are doubtful; see the notes after them.", "values": {"magnetic_order": "ferromagnetic", "kind_of_order_is_decided_in_this_method": true, "net_moment_μB_per_formula_unit": 5.46, "magnetisation_T": 0.37, "site_moments_μB": {"Cu": -0.1, "Cr": 3.07, "Te": -0.15}, "spin_polarisation_at_fermi_level_percent": 39, "with_spin_orbit": {"sizes_of_spin_moments_μB": {"Cr": 3.08}, "net_spin_moment_μB_per_formula_unit": 5.56}, "without_it_on_the_same_k_points": {"sizes_of_spin_moments_μB": {"Cr": 3.07}, "net_spin_moment_μB_per_formula_unit": 5.53}, "list_of_orders": [{"order": "parallel spins", "energy_meV_per_magnetic_atom": 0}, {"order": "spins opposed in 1/4 of the Cr–Cr pairs at 3.94 Å and half at 6.82 Å", "energy_meV_per_magnetic_atom": 25}, {"order": "spins opposed in 1/3 of the Cr–Cr pairs at 3.94 Å and 2/3 at 6.82 Å", "energy_meV_per_magnetic_atom": 32}, {"order": "spins opposed in 2/3 of the Cr–Cr pairs at 3.94 Å and 1/3 at 6.82 Å", "energy_meV_per_magnetic_atom": 63}]}, "measured": ["The measured magnetic order of its Cr atoms is ferromagnetic (quoted by Röseler et al., Journal of Materials Chemistry C, 2026).", "The measured net moment is about 5 μB per formula unit (quoted by Kimura et al., Physical Review B, 2001).", "A real order can be non-collinear, or repeat over a longer distance than any of the few arrangements that are calculated.", "A measured moment includes the orbital part, which a calculation without spin–orbit coupling leaves out.", "Measured: net moment 0.714 μB/atom (roughly).", "Measured: ordered moment 3.1118 μB (spinel, for Cr, 4.2 K, B site).", "Measured: ordered moment 1.982 μB (spinel, for Cr, 298 K, B site).", "Measured: saturation moment per atom 0.704 μB (normal spinel).", "Measured: saturation moment per atom 0.704 μB (spinel, 4 K)."], "structure": {"origin_choice": 2, "cell": {"a": 11.141}, "sites": [["Cu", "8a", 0.125, 0.125, 0.125], ["Cr", "16d", 0.5, 0.5, 0.5], ["Te", "32e", 0.2562, 0.2562, 0.2562]], "relaxed_in": "r²SCAN+rVV10", "starting_structure": "a calculated one from the Materials Project"}, "ground_state": {"method": "r²SCAN+rVV10", "program": "dft", "energy_above_hull_meV_per_atom": 0}, "notes_on_the_results": {"notes": ["By their coarse meshes of k-points, the list's energies can be several meV off.", "This is the lowest state found from five collinear starts. The list's distances and energies, per Cr, are from rougher runs with fewer k-points, on the structure relaxed from parallel spins. With the two compared states relaxed and with the full k-points, the best other state lies 30 meV per Cr higher. The list leaves out further states, from +91 up."]}}